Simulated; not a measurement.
{"material": "Sn(100) on OsB₂(210) (ruthenium diboride structure)", "family": "metal films on borides", "design": {"metal": "Sn(100)", "substrate": "OsB2(210)"}, "interface": "Sn(100) on OsB₂(210) (ruthenium diboride structure)", "metal_structure": "β-tin", "model": "A clean film on a clean face, at 0 K. It is strained to a common cell with at least six of its atoms to a layer, and never to a smaller one or a multiple of that, even where the two lattices match, so it usually meets the face at many different sites. The work of adhesion is the work to part them, or twice the metal's surface energy if that is less. The contact angle follows from it by the Young–Dupré equation.", "method": "r²SCAN+rVV10 with PAW at 450 eV, in the DFT code. The learned potential PET-MAD searched for the face's reconstruction and the film's placing, and DFT relaxed the lowest that it found, with the ceramic's lower half held and the film's outer layers rigid. There is no dipole correction. Each material's crystal and surface energy, and an insulator's band edges, were calculated once beforehand, and aren't among this design's timed runs.", "check_against_measurements": {"summary": "The work of adhesion was compared with published wetting, mostly read at second hand (Samsonov 1973, Passerone 2006 and 2007, and others). Nearly all is of liquid drops, whose works were divided by 0.78, the median ratio of the liquids' measured tensions to the calculated surface energies. On 18 pairs, changes were 1.21 J/m² off, against 1.36 for predicting none. All 18 were calculated to wet fully, though 13 were measured at over 90°, perhaps on oxidised faces. Each value is then twice the metal's surface energy, whatever the substrate. With one disputed pair, Cu on TiB₂, the method is no better than predicting no change. The height is unchecked. Those pairs are all on TiB₂, ZrB₂ and HfB₂, so the other borides are unchecked, as are films of Sb, Bi and compounds.", "properties": {"work of adhesion": {"bar": "missed, with an error in a change of 1.21 J/m² where at most 0.45 was allowed, and 55% of signs right where 80% were needed", "least_change_taken_as_resolved": "1.3 J/m²"}}}, "known_limit": "The work to part is the strained film's, while the metal's surface energy is the unstrained one. The contact angle, the cap on the work of adhesion and any interface energy therefore mix the two, and may be biased where the strain changes the film's area by over 5%, as it does in this cell. The size of that bias wasn't calculated.", "caution": "Some of these results are doubtful; see the notes after them.", "work_of_adhesion_J_per_m2": 1.19, "work_to_part_J_per_m2": 1.72, "work_to_part_before_sides_relax_J_per_m2": 2.27, "work_to_part_by_PET_MAD_J_per_m2": 1.3, "given_back_as_sides_relax_J_per_m2": {"film": 0.41, "ceramic": 0.14}, "contact_angle_degrees": 0, "metal_surface_energy_J_per_m2": 0.59, "ceramic_surface_energy_mean_of_both_faces_J_per_m2": 2.79, "first_layer_above_highest_ceramic_atom_angstrom": 1.59, "first_layer_to_nearest_ceramic_atom": {"Sn–B": {"least_angstrom": 2.38, "mean_angstrom": 2.61, "film_atoms": 12, "film_atoms_near_the_least": 9, "near_means_within_angstrom": 0.35}, "Sn–Os": {"least_angstrom": 2.7, "mean_angstrom": 2.88, "film_atoms": 12, "film_atoms_near_the_least": 10, "near_means_within_angstrom": 0.35}}, "in_the_top_angstrom_of_a_cell_of_the_bare_face": "3 B and 2 Os", "area_angstrom2": 119.4, "film_principal_strains": [0.0409, 0.0331], "angle_as_laid_between_film_shortest_in_plane_bond_and_face_shortest_repeat_degrees": 14.9, "k_mesh": [3, 2, 1], "crystals": ["OsB₂ is indexed in Pmmn, with a = 2.871 Å, b = 4.674 Å, c = 4.071 Å, as DFT relaxed it. It started from the Crystallography Open Database's entry 1510804, which PET-MAD relaxed first."], "structure_relaxed_by_PET_MAD": {"cell_angstrom": [[-9.779, 0.0, 0.0], [0.0, -12.214, 0.0], [0.0, 0.0, 29.433]], "elements": ["B", "B", "B", "Os", "Os", "Os", "B", "B", "B", "B", "B", "B", "Os", "Os", "Os", "B", "B", "B", "B", "B", "B", "Os", "Os", "Os", "B", "B", "B", "B", "B", "B", "Os", "Os", "Os", "B", "B", "B", "B", "B", "B", "Os", "Os", "Os", "B", "B", "B", "B", "B", "B", "Os", "Os", "Os", "B", "B", "B", "B", "B", "B", "Os", "Os", "Os", "B", "B", "B", "B", "B", "B", "Os", "Os", "Os", "B", "B", "B", "B", "B", "B", "Os", "Os", "Os", "B", "B", "B", "B", "B", "B", "Os", "Os", "Os", "B", "B", "B", "B", "B", "B", "Os", "Os", "Os", "B", "B", "B", "B", "B", "B", "Os", "Os", "Os", "B", "B", "B", "Sn", "Sn", "Sn", "Sn", "Sn", "Sn", "Sn", "Sn", "Sn", "Sn", "Sn", "Sn", "Sn", "Sn", "Sn", "Sn", "Sn", "Sn", "Sn", "Sn", "Sn", "Sn", "Sn", "Sn", "Sn", "Sn", "Sn", "Sn", "Sn", "Sn", "Sn", "Sn", "Sn", "Sn", "Sn", "Sn", "Sn", "Sn", "Sn", "Sn", "Sn", "Sn", "Sn", "Sn", "Sn", "Sn", "Sn", "Sn"], "positions_angstrom": [[-8.04, -6.596, 5.5], [-8.04, -2.525, 5.5], [-8.04, -10.668, 5.5], [-8.819, -4.596, 5.911], [-8.819, -0.524, 5.911], [-8.819, -8.667, 5.911], [-9.694, -6.579, 5.973], [-9.694, -2.508, 5.973], [-9.694, -10.651, 5.973], [-5.363, -5.528, 6.166], [-5.363, -1.457, 6.166], [-5.363, -9.6, 6.166], [-6.279, -7.491, 6.41], [-6.279, -3.419, 6.41], [-6.279, -11.562, 6.41], [-7.074, -5.504, 6.522], [-7.074, -1.433, 6.522], [-7.074, -9.576, 6.522], [-2.782, -6.61, 6.831], [-2.782, -2.539, 6.831], [-2.782, -10.682, 6.831], [-3.68, -4.656, 7.118], [-3.68, -0.584, 7.118], [-3.68, -8.727, 7.118], [-4.489, -6.652, 7.223], [-4.489, -2.581, 7.223], [-4.489, -10.723, 7.223], [-0.12, -5.504, 7.437], [-0.12, -1.433, 7.437], [-0.12, -9.575, 7.437], [-1.039, -7.497, 7.566], [-1.039, -3.426, 7.566], [-1.039, -11.568, 7.566], [-1.864, -5.505, 7.938], [-1.864, -1.434, 7.938], [-1.864, -9.576, 7.938], [-7.213, -6.662, 8.157], [-7.213, -2.591, 8.157], [-7.213, -10.734, 8.157], [-8.068, -4.686, 8.539], [-8.068, -0.614, 8.539], [-8.068, -8.757, 8.539], [-8.97, -6.654, 8.666], [-8.97, -2.583, 8.666], [-8.97, -10.725, 8.666], [-4.57, -5.542, 8.838], [-4.57, -1.471, 8.838], [-4.57, -9.614, 8.838], [-5.438, -7.51, 9.104], [-5.438, -3.438, 9.104], [-5.438, -11.581, 9.104], [-6.306, -5.542, 9.371], [-6.306, -1.471, 9.371], [-6.306, -9.614, 9.371], [-1.915, -6.672, 9.524], [-1.915, -2.6, 9.524], [-1.915, -10.743, 9.524], [-2.764, -4.706, 9.798], [-2.771, -0.637, 9.793], [-2.764, -8.776, 9.807], [-3.644, -6.671, 10.036], [-3.65, -2.606, 10.048], [-3.646, -10.743, 10.038], [-9.004, -5.565, 10.253], [-9.013, -1.494, 10.245], [-9.01, -9.634, 10.249], [-0.13, -7.53, 10.429], [-0.135, -3.461, 10.428], [-0.138, -11.6, 10.417], [-0.983, -5.562, 10.727], [-0.983, -1.492, 10.725], [-0.985, -9.628, 10.729], [-6.348, -6.699, 10.953], [-6.365, -2.626, 10.945], [-6.36, -10.774, 10.944], [-7.203, -4.731, 11.29], [-7.206, -0.654, 11.277], [-7.196, -8.803, 11.29], [-8.109, -6.706, 11.49], [-8.116, -2.619, 11.479], [-8.105, -10.768, 11.462], [-3.685, -5.566, 11.617], [-3.675, -1.491, 11.617], [-3.695, -9.64, 11.631], [-4.535, -7.565, 11.821], [-4.553, -3.45, 11.846], [-4.554, -11.623, 11.823], [-5.389, -5.574, 12.032], [-5.418, -1.488, 11.998], [-5.421, -9.646, 12.016], [-1.065, -6.709, 12.295], [-1.071, -2.625, 12.31], [-1.069, -10.769, 12.26], [-1.89, -4.717, 12.509], [-1.887, -0.623, 12.478], [-1.9, -8.794, 12.536], [-2.783, -6.684, 12.707], [-2.803, -2.588, 12.772], [-2.793, -10.762, 12.715], [-8.224, -5.617, 13.022], [-8.202, -1.503, 13.001], [-8.211, -9.67, 12.983], [-9.102, -7.621, 13.166], [-9.106, -3.499, 13.166], [-9.118, -11.661, 13.128], [-0.139, -5.584, 13.389], [-0.153, -1.505, 13.439], [-0.143, -9.67, 13.358], [-13.916, -14.813, 14.799], [-14.417, -19.598, 14.6], [-10.17, -15.177, 15.664], [-12.483, -21.734, 15.153], [-16.971, -14.53, 15.092], [-17.052, -20.646, 15.129], [-12.375, -17.452, 15.179], [-14.338, -11.808, 14.596], [-9.991, -19.238, 15.753], [-10.884, -12.243, 15.203], [-16.113, -17.16, 14.244], [-17.196, -11.347, 15.216], [-15.114, -17.914, 18.162], [-14.762, -11.8, 18.264], [-11.816, -17.908, 18.259], [-11.411, -11.857, 18.239], [-8.469, -17.863, 18.034], [-8.241, -11.769, 18.099], [-14.713, -14.867, 18.088], [-14.636, -20.951, 18.223], [-11.644, -14.883, 18.333], [-11.431, -20.996, 17.928], [-17.923, -14.807, 17.985], [-17.928, -20.935, 18.101], [-13.626, -14.842, 20.999], [-13.626, -20.949, 20.999], [-10.366, -14.842, 20.999], [-10.366, -20.949, 20.999], [-16.886, -14.842, 20.999], [-16.886, -20.949, 20.999], [-12.811, -17.895, 20.999], [-12.811, -11.788, 20.999], [-9.552, -17.895, 20.999], [-9.552, -11.788, 20.999], [-16.071, -17.895, 20.999], [-16.071, -11.788, 20.999], [-15.256, -17.895, 23.933], [-15.256, -11.788, 23.933], [-11.996, -17.895, 23.933], [-11.996, -11.788, 23.933], [-8.737, -17.895, 23.933], [-8.737, -11.788, 23.933], [-14.441, -14.842, 23.933], [-14.441, -20.949, 23.933], [-11.181, -14.842, 23.933], [-11.181, -20.949, 23.933], [-17.7, -14.842, 23.933], [-17.7, -20.949, 23.933]]}, "structure_relaxed_by_DFT": {"cell_angstrom": [[-9.779, 0.0, 0.0], [0.0, -12.214, 0.0], [0.0, 0.0, 29.433]], "elements": ["B", "B", "B", "Os", "Os", "Os", "B", "B", "B", "B", "B", "B", "Os", "Os", "Os", "B", "B", "B", "B", "B", "B", "Os", "Os", "Os", "B", "B", "B", "B", "B", "B", "Os", "Os", "Os", "B", "B", "B", "B", "B", "B", "Os", "Os", "Os", "B", "B", "B", "B", "B", "B", "Os", "Os", "Os", "B", "B", "B", "B", "B", "B", "Os", "Os", "Os", "B", "B", "B", "B", "B", "B", "Os", "Os", "Os", "B", "B", "B", "B", "B", "B", "Os", "Os", "Os", "B", "B", "B", "B", "B", "B", "Os", "Os", "Os", "B", "B", "B", "B", "B", "B", "Os", "Os", "Os", "B", "B", "B", "B", "B", "B", "Os", "Os", "Os", "B", "B", "B", "Sn", "Sn", "Sn", "Sn", "Sn", "Sn", "Sn", "Sn", "Sn", "Sn", "Sn", "Sn", "Sn", "Sn", "Sn", "Sn", "Sn", "Sn", "Sn", "Sn", "Sn", "Sn", "Sn", "Sn", "Sn", "Sn", "Sn", "Sn", "Sn", "Sn", "Sn", "Sn", "Sn", "Sn", "Sn", "Sn", "Sn", "Sn", "Sn", "Sn", "Sn", "Sn", "Sn", "Sn", "Sn", "Sn", "Sn", "Sn"], "positions_angstrom": [[-8.04, -6.596, 5.5], [-8.04, -2.525, 5.5], [-8.04, -10.668, 5.5], [-8.819, -4.596, 5.911], [-8.819, -0.524, 5.911], [-8.819, -8.667, 5.911], [-9.694, -6.579, 5.973], [-9.694, -2.508, 5.973], [-9.694, -10.651, 5.973], [-5.363, -5.528, 6.166], [-5.363, -1.457, 6.166], [-5.363, -9.6, 6.166], [-6.279, -7.491, 6.41], [-6.279, -3.419, 6.41], [-6.279, -11.562, 6.41], [-7.074, -5.504, 6.522], [-7.074, -1.433, 6.522], [-7.074, -9.576, 6.522], [-2.782, -6.61, 6.831], [-2.782, -2.539, 6.831], [-2.782, -10.682, 6.831], [-3.68, -4.656, 7.118], [-3.68, -0.584, 7.118], [-3.68, -8.727, 7.118], [-4.489, -6.652, 7.223], [-4.489, -2.581, 7.223], [-4.489, -10.723, 7.223], [-0.12, -5.504, 7.437], [-0.12, -1.433, 7.437], [-0.12, -9.575, 7.437], [-1.039, -7.497, 7.566], [-1.039, -3.426, 7.566], [-1.039, -11.568, 7.566], [-1.864, -5.505, 7.938], [-1.864, -1.434, 7.938], [-1.864, -9.576, 7.938], [-7.213, -6.662, 8.157], [-7.213, -2.591, 8.157], [-7.213, -10.734, 8.157], [-8.068, -4.686, 8.539], [-8.068, -0.614, 8.539], [-8.068, -8.757, 8.539], [-8.97, -6.654, 8.666], [-8.97, -2.583, 8.666], [-8.97, -10.725, 8.666], [-4.57, -5.542, 8.838], [-4.57, -1.471, 8.838], [-4.57, -9.614, 8.838], [-5.438, -7.51, 9.104], [-5.438, -3.438, 9.104], [-5.438, -11.581, 9.104], [-6.306, -5.542, 9.371], [-6.306, -1.471, 9.371], [-6.306, -9.614, 9.371], [-1.915, -6.672, 9.524], [-1.915, -2.6, 9.524], [-1.915, -10.743, 9.524], [-2.762, -4.698, 9.798], [-2.77, -0.629, 9.803], [-2.77, -8.77, 9.817], [-3.645, -6.661, 10.034], [-3.653, -2.6, 10.052], [-3.646, -10.737, 10.039], [-9.012, -5.577, 10.237], [-9.022, -1.501, 10.231], [-9.012, -9.64, 10.227], [-0.15, -7.54, 10.415], [-0.151, -3.473, 10.414], [-0.148, -11.607, 10.386], [-0.988, -5.565, 10.725], [-0.989, -1.492, 10.729], [-0.985, -9.629, 10.708], [-6.355, -6.685, 10.952], [-6.372, -2.623, 10.936], [-6.364, -10.773, 10.939], [-7.234, -4.713, 11.254], [-7.21, -0.64, 11.279], [-7.192, -8.787, 11.298], [-8.093, -6.697, 11.485], [-8.111, -2.62, 11.462], [-8.092, -10.758, 11.448], [-3.711, -5.553, 11.627], [-3.699, -1.494, 11.636], [-3.704, -9.639, 11.645], [-4.55, -7.559, 11.796], [-4.578, -3.447, 11.827], [-4.571, -11.618, 11.817], [-5.418, -5.557, 12.088], [-5.438, -1.484, 12.026], [-5.428, -9.632, 12.02], [-1.093, -6.713, 12.322], [-1.108, -2.634, 12.33], [-1.098, -10.788, 12.261], [-1.902, -4.717, 12.505], [-1.906, -0.629, 12.478], [-1.88, -8.796, 12.52], [-2.82, -6.686, 12.724], [-2.834, -2.596, 12.791], [-2.819, -10.764, 12.744], [-8.227, -5.608, 13.032], [-8.222, -1.517, 12.985], [-8.206, -9.676, 13.009], [-9.113, -7.626, 13.108], [-9.125, -3.513, 13.124], [-9.124, -11.656, 13.06], [-0.148, -5.596, 13.431], [-0.159, -1.522, 13.455], [-0.145, -9.683, 13.338], [-13.812, -14.727, 14.893], [-14.389, -19.689, 14.594], [-10.164, -15.21, 15.635], [-12.451, -21.82, 15.12], [-16.906, -14.525, 15.016], [-17.077, -20.623, 15.122], [-12.458, -17.461, 15.15], [-14.41, -11.768, 14.607], [-9.944, -19.102, 15.698], [-10.829, -12.267, 15.191], [-16.084, -17.211, 14.304], [-17.226, -11.328, 15.151], [-15.024, -17.853, 18.051], [-14.505, -11.747, 18.139], [-11.711, -17.772, 18.154], [-11.228, -11.74, 18.199], [-8.384, -17.808, 17.927], [-8.031, -11.725, 18.05], [-14.742, -14.818, 17.92], [-14.77, -20.883, 18.157], [-11.73, -14.745, 18.256], [-11.419, -20.871, 17.799], [-17.862, -14.771, 17.881], [-17.95, -20.876, 18.008], [-13.609, -14.815, 20.843], [-13.609, -20.922, 20.843], [-10.35, -14.815, 20.843], [-10.35, -20.922, 20.843], [-16.869, -14.815, 20.843], [-16.869, -20.922, 20.843], [-12.794, -17.868, 20.843], [-12.794, -11.761, 20.843], [-9.535, -17.868, 20.843], [-9.535, -11.761, 20.843], [-16.054, -17.868, 20.843], [-16.054, -11.761, 20.843], [-15.239, -17.868, 23.776], [-15.239, -11.761, 23.776], [-11.98, -17.868, 23.776], [-11.98, -11.761, 23.776], [-8.72, -17.868, 23.776], [-8.72, -11.761, 23.776], [-14.424, -14.815, 23.776], [-14.424, -20.922, 23.776], [-11.165, -14.815, 23.776], [-11.165, -20.922, 23.776], [-17.684, -14.815, 23.776], [-17.684, -20.922, 23.776]]}, "work_of_adhesion_is_capped": "The calculated work to part is larger than the metal's own work of cohesion, so the work of adhesion is the latter. The work to part is the interface's, and a margin of under about 0.1 J/m² doesn't settle which would break first.", "notes_on_the_results": {"warnings": ["The first layer's atoms have moved sideways against one another by 1.0 Å in rms, so that layer has turned or rearranged under the rest of the film, and the results are for that structure. In PET-MAD this placing takes 1.30 J/m² to part, against a median of 1.27 for all 16.", "Relaxed from where they part, the two sides would give 1.82 J/m². The work to part is less, since a side lies lower when it's relaxed as it was first made."]}, "run_times": ["search of a film's placings with PET-MAD (156 atoms): 171 s on 16 vCPUs (Intel Xeon).", "r²SCAN+rVV10 relaxation of a slab, 6 runs (48 to 156 atoms): 50 to 753 s each on 16 vCPUs (AMD EPYC, Intel Xeon)."]}